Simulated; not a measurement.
{"formula": "SnS", "space_group": "Cmcm", "property": "infrared spectrum", "method": {"name": "r²SCAN+rVV10, from the harmonic vibrations at Γ and the Born charges, with the response to a field in r²SCAN", "program": "dft", "known_error": "In our tests of r²SCAN on 200 measured infrared and Raman lines of 41 crystals, half of the frequencies were within 1.6% and nine in ten within 7%, soft ones worst, but no intensity was compared with a measurement."}, "notes": ["By symmetry, the optical modes are 2Ag + 2B1g + 2B3g, seen in Raman spectra alone; and B1u + B2u + B3u, seen in infrared spectra alone.", "The lines are at their harmonic, transverse frequencies, and a negative one is imaginary. Stability away from Γ wasn't calculated. Intensities are areas, averaged over directions and for a mole of the formula as it's written. A relative one has the largest as 100, and is null where symmetry forbids the line. Brackets give the direction of the field that is absorbed. Only the main shares of the kinetic energy are given. A line with no motion named may still stretch bonds.", "The values leave out spin–orbit coupling.", "The remaining notes are on the crystal's structure and ground state.", "A real form can lie above another if it is made at high pressure or temperature. DFT can also misrank two forms, as r²SCAN puts rutile above anatase, and hcp Co above bcc."], "caution": "Some of these results are doubtful; see the notes after them.", "structure": {"cell": {"a": 4.062, "b": 11.566, "c": 4.063}, "sites": [["Sn", "4c", 0, 0.1251, 0.25], ["S", "4c", 0, 0.3476, 0.25]], "relaxed_in": "r²SCAN+rVV10", "starting_structure": "a calculated one from the Materials Project"}, "values": {"infrared_active_lines": 3, "strongest_line_cm-1": null, "as_calculated_for_the_unstable_structure": {"strongest_line_cm-1": null, "its_intensity_km_per_mol": null, "total_intensity_km_per_mol": 2458, "highest_polar_longitudinal_frequency_cm-1": 295, "lines": [{"frequency_cm-1": -94, "symmetry": "B1u (∥ c)", "relative_intensity": 100, "raman_active": false, "kinetic_energy": "S 79%, Sn 21%", "motion": "stretches Sn–S"}, {"frequency_cm-1": -65, "symmetry": "B3u (∥ a)", "relative_intensity": 86, "raman_active": false, "kinetic_energy": "S 79%, Sn 21%", "motion": "stretches Sn–S"}, {"frequency_cm-1": -26, "symmetry": "B1g", "relative_intensity": null, "raman_active": true, "kinetic_energy": "Sn 100%"}, {"frequency_cm-1": 27, "symmetry": "B3g", "relative_intensity": null, "raman_active": true, "kinetic_energy": "Sn 100%"}, {"frequency_cm-1": 104, "symmetry": "Ag", "relative_intensity": null, "raman_active": true, "kinetic_energy": "Sn 87%"}, {"frequency_cm-1": 171, "symmetry": "B1g", "relative_intensity": null, "raman_active": true, "kinetic_energy": "S 100%", "motion": "stretches Sn–S"}, {"frequency_cm-1": 174, "symmetry": "B3g", "relative_intensity": null, "raman_active": true, "kinetic_energy": "S 100%", "motion": "stretches Sn–S"}, {"frequency_cm-1": 231, "symmetry": "B2u (∥ b)", "relative_intensity": 34, "raman_active": false, "kinetic_energy": "S 79%, Sn 21%"}, {"frequency_cm-1": 252, "symmetry": "Ag", "relative_intensity": null, "raman_active": true, "kinetic_energy": "S 87%"}]}}, "ground_state": {"method": "r²SCAN+rVV10", "program": "dft", "energy_above_hull_meV_per_atom": 23, "magnetic_order": "none"}, "notes_on_the_results": {"notes": ["The mode at 94i cm⁻¹ would give the strongest line if its frequency were real. The second strongest line, at 65i cm⁻¹, is 86% as strong as the strongest, so a small error could make them change places. No line or strength counts as a value, since the structure is unstable.", "The Born charges, as means over directions and each element's atoms, are 4.50 for Sn and −4.50 for S.", "An imaginary frequency means that in r²SCAN+rVV10 the crystal would distort along that vibration. Moving the atoms along the vibration at 94i cm⁻¹ would lower the space group to Cmc2_1.", "The remaining notes are on the crystal's structure and ground state.", "The crystal lies 23 meV per atom above another structure of this formula, a measured one (COD 8104281) in space group Pnma.", "In r²SCAN+rVV10, a gap as narrow as this crystal's is often half the real one, or less."]}, "run_times": {"this_property": ["r²SCAN+rVV10 finite-difference Γ-point phonons with their ground state (4 atoms, 240 k-points): 49 s on 16 vCPUs (AMD EPYC).", "r²SCAN DFPT permittivity and Born charges with their ground state (4 atoms, 240 k-points, 896-point k-mesh for the field's response in a reduced basis): 3.2 min on 4 vCPUs (AMD EPYC).", "Together these used 26 vCPU-minutes."]}}